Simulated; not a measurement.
{"formula": "YV0.5Mn0.5O3", "space_group": "Pnma", "property": "random alloy", "of": {"alloy": "YV1-xMnxO3", "x": 0.5}, "method": {"name": "r²SCAN+U (U = 1.7 eV on Mn and 1 eV on V) on a special quasirandom cell of 80 atoms, at 0 K and without the entropy of mixing; the gap is HSE06's without spin–orbit coupling, from that cell's highest filled level to its lowest empty one", "program": "The DFT code, and icet 4.0 for the arrangement", "known_error": "In our tests on 44 magnetic insulators of 3d metals, HSE06 missed the measured gap, mostly an edge of absorption, by 0.7 eV on average, and was usually too wide."}, "notes": ["The gap is that of one small arrangement, whose outermost levels may lie on a few atoms, so it can differ in a larger cell.", "HSE06 can hold up the moments of an open d shell, and open a false gap in a compound that is really a metal, or make a real gap far too wide.", "r²SCAN+U can choose the wrong magnetic order for an end member, or give one to a crystal that really has none.", "The distances are means over each shared site's 6 nearest atoms.", "Our list of phases has no other structure of this formula, so none was compared."], "structure": {"cell": {"a": 5.71, "b": 7.525, "c": 5.278}, "sites": [["Y", "4c", 0.0754, 0.25, 0.4815], [{"V": 0.5, "Mn": 0.5}, "4a", 0, 0, 0], ["O", "4c", 0.4582, 0.25, 0.6145], ["O", "8d", 0.1849, 0.5567, 0.6965]], "relaxed_in": "r²SCAN+U", "starting_structure": "one between the relaxed YVO3 and YMnO3, both begun in the structure of YVO3, which is a measured one from the Crystallography Open Database"}, "values": {"band_gap_eV": 1.56, "mixing_energy_meV_per_atom": 4.5, "interaction_parameter_eV_per_shared_site": 0.09, "formation_energy_eV_per_atom": -3.159, "net_spin_moment_μB_per_atom": 0.6, "mean_sizes_of_spin_moments_in_atomic_spheres_μB": {"Mn": 3.49, "V": 1.41}, "density_g_per_cm3": 5.56, "volume_Å3_per_atom": 11.34, "volume_above_vegards_law_percent": 0.1, "mean_nearest_neighbour_distances_Å": {"V–O": 2.01, "Mn–O": 2.04}}, "ground_state": {"method": "r²SCAN+U", "program": "dft", "energy_above_hull_meV_per_atom": 13}, "notes_on_the_results": {"notes": ["Among measured and predicted phases the hull is of YVO4 (I4_1/amd), Y2O3 (Ia-3), YVO3 (Pnma) and MnO (Fm-3m), and lies 8 meV per atom below the end members in this structure, from which the mixing energy is taken.", "The cell's spins were started in the ferromagnetic order that was found for YMnO3, but any on V as they lie in YVO3, with its ions' orbitals filled as in the end members. No other start was tried, so a lower state may exist, and a real alloy's spins may be disordered. The mixing energy is taken from each end member's own lowest state, which for YVO3 is ferromagnetic.", "The structure is the supercell's average, in YVO3's symmetry, and the atoms lie up to 0.17 Å from its sites. A learned potential took the relaxation's first steps, and DFT finished it.", "The formation energy is relative to hcp Y (ferromagnetic in r²SCAN, unlike the real metal; the moments lower it by about 40 meV per atom), Mn's fitted energy, V's fitted energy and O₂'s fitted energy."]}, "run_times": {"this_property": ["r²SCAN+U single point, 20 runs (20 atoms): from 7 s (90 k-points, light settings) to 74 s (192 k-points, spin-polarised) on 4 vCPUs, summing to 8.9 min.", "r²SCAN+U single point, 45 runs (spin-polarised): from 9 s (20 atoms, 90 k-points, light settings) to 20 min (80 atoms, 48 k-points) on 16 vCPUs, summing to 50 min.", "r²SCAN+U search for the lowest filling of the orbitals, 4 runs (20 atoms, 18 k-points, spin-polarised, light settings): 8 s to 5.8 min each on 4 vCPUs, summing to 6.9 min.", "r²SCAN+U relaxation, 2 runs (20 atoms, spin-polarised): 73 s (90 k-points, 4 steps) and 84 s (36 k-points, 8 steps) on 4 vCPUs.", "r²SCAN+U relaxation (40 atoms, 24 k-points, spin-polarised, 5 steps): 6 s on one H100 GPU.", "r²SCAN+U relaxation, 4 runs (spin-polarised): from 20 s (20 atoms, 192 k-points, 5 steps) to 9.4 min (80 atoms, 3×3×3 k-mesh, 6 steps) on 16 vCPUs (AMD EPYC), summing to 11 min.", "r²SCAN+U single point with band energies, 6 runs (spin-polarised): from 18 s (20 atoms, 192 k-points, bands at 7 k-points) to 32 min (80 atoms, 48 k-points, bands at 119 k-points) on 16 vCPUs (AMD EPYC), summing to 58 min.", "r²SCAN+U single point with band energies (20 atoms, 200 k-points, bands at 24 k-points, spin-polarised): 64 s on 4 vCPUs (Intel Xeon Platinum 8375C).", "The learned potential PET-OMat, first guess at the structure, which DFT may not use (20 atoms): 11 s on 4 vCPUs (AMD EPYC).", "The learned potential PET-OMat, relaxations of the shaken end members, with the choice of their supercell (80 atoms): 40 s on 4 vCPUs (AMD EPYC).", "icet and the learned potential PET-OMat, search for a special quasirandom structure, and its relaxation to start DFT from (80 atoms): 48 s on 4 vCPUs (AMD EPYC).", "r²SCAN+U relaxation, unconverged, 2 runs (80 atoms, 3×3×3 k-mesh, spin-polarised, 6 steps): 13 to 16 min each on 16 vCPUs (AMD EPYC).", "HSE06 single point with band energies (80 atoms, 8 k-points, bands at 3 k-points, spin-polarised): 10 min on 32 vCPUs (AMD EPYC).", "Together these used 46 vCPU-hours and 6 s of an H100.", "Its runs, timed or not, include those on its pure end members."]}}